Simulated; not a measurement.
{"material": "amorphous SiO₂/largely crystalline HfO₂ with an oxide layer of 75% Ce and 25% Eu", "family": "dipole layers between amorphous silica and largely crystalline hafnia", "design": {"dopant": "Eu", "codopant": "Ce", "share": 75}, "added_cations_1e14_per_cm2": {"Ce": 5.44, "Eu": 1.81}, "method": "Learned potentials made this structure. NEP89 quenched the two films, and PET-MAD relaxed them, and then, with every mass set to 25 u, melted the middle of the stack at 5000 K, held it at 3200 K for 4.5 ps, cooled it to 1400 K in 9 ps and then to 100 K, and relaxed it. r²SCAN in VASP at 420 eV (PAW, Γ point, dipole correction) then relaxed it for up to 12 steps, towards 0.12 eV/Å. Atoms tagged 0 stayed where the potentials put them, and those tagged 2 moved as one body. A threshold shift is the vacuum step of a blank, which is the same stack with a layer of HfO₂, less this stack's. The learned potential is poor for open 4f shells, so it melted Y in place of Eu, and only the DFT relaxation tells the two apart. There Eu is trivalent, with its 4f electrons held in the core, so their levels are left out of the gap. Our DFT code has no PAW file of Eu, Gd or Yb with 4f in the core, so VASP calculated these cells. The undoped ones are our DFT code's.", "check_against_measurements": "This method missed its check: for six elements, differences between mean shifts were 0.32 V off, where 0.25 was allowed and predicting no change gives 0.44. That supports a large change's direction, and not its size. The other quantities are unchecked. No measured shift was compared for Ce. No measured shift was compared for Eu.", "limits": "There is no silicon channel, gate metal or fixed charge, and the layer was put at the interface by hand. The potentials have no explicit long-range electrostatics. PET-MAD's energies favour large dipoles more than r²SCAN's do, so it probably exaggerates differences between layers. The slab's free faces can set its gap. The melt's height is fixed by an assumed volume for each oxide, which the added thickness mostly repeats.", "note": "This is one small glass. Its step scatters from glass to glass by 0.6 to 1.2 V, depending on the layer, so only the mean of many is a prediction. A state's shares are of its weight inside VASP's PAW spheres, and another division would give other shares.", "zero_of_the_shifts": "The blank only adds HfO₂ to HfO₂, which should shift nothing, yet its vacuum step lies 0.26 ± 0.05 V from that of the stack with no layer, for an unknown cause. So the zero of these shifts is unsure by about that much, and those from the blank were mostly more negative than the measured ones.", "threshold_shift_of_all_cells_V": {"mean": -0.483, "standard_error": 0.062, "cells": 123, "mean_from_the_stack_with_no_layer": -0.203}, "r2SCAN": {"vacuum_step_hafnia_less_silica_eV": 0.054, "slab_gap_eV": 0.979, "highest_filled_state_shares": {"Si": 0.0, "O": 0.95, "Hf": 0.05, "Eu": 0.0, "Ce": 0.0}, "lowest_empty_state_shares": {"Si": 0.0, "O": 0.02, "Hf": 0.0, "Eu": 0.0, "Ce": 0.98}, "threshold_shift_V": -1.967, "largest_force_left_eV_per_angstrom": 0.314, "dopants": {"Ce": {"effective_coordination_number": 4.48, "oxygen_bond_angstrom": 2.183, "share_of_its_oxygens_on_Si": 0.64, "share_of_its_oxygens_on_Hf": 0.24}, "Eu": {"effective_coordination_number": 5.06, "oxygen_bond_angstrom": 2.261, "share_of_its_oxygens_on_Si": 0.7, "share_of_its_oxygens_on_Hf": 0.1}}, "Si_O_Si_bridges": 38, "oxygens_on_one_Si": 20, "O_O_bonds": 0}, "structure_from_the_learned_potentials": {"cell_angstrom": [10.5, 10.5, 30.0], "elements": "Si Si O O O O Si Si O Si Si Si O O Si O O O O O Si Si Si O Si Si O O Si Si O Si O O O O O Si Si O O O O O O O O O O O Si O Si O O O Si O O O Si O O O O O O O O Si Si O O O O O O O O Hf Hf O Hf Hf O O Hf O O Hf Hf O O O Hf O O O O O O O Hf O O Hf Hf Hf Hf O O Hf Hf O O O Hf Hf O O O O O O Hf O O Hf Hf O O O O Hf O O Hf O O O Hf O Hf O O O O O O Eu O O Eu O Ce Ce O Ce O O O Ce Ce O O Ce O", "tags": "01010001011101111101010101100000111011110001101110110101101000011001101012222211222222211221121212121111111222211221222111212212121221111122111111111111111111111111111", "positions_angstrom": [[0.085, 1.847, 6.518], [1.102, 8.215, 9.573], [5.733, 1.923, 9.181], [10.376, 0.041, 12.664], [9.48, 2.924, 5.887], [9.494, 8.159, 6.458], [8.336, 3.964, 6.514], [9.786, 1.008, 13.898], [6.788, 7.422, 6.228], [0.291, 0.821, 16.556], [6.85, 2.275, 10.278], [2.918, 4.626, 17.052], [6.843, 3.628, 5.939], [2.452, 10.05, 13.159], [2.997, 8.647, 13.891], [8.812, 3.949, 12.447], [0.225, 10.316, 17.801], [5.294, 0.499, 13.805], [8.656, 5.58, 6.41], [8.475, 8.341, 10.896], [0.212, 9.227, 6.809], [3.235, 1.933, 11.403], [4.4, 2.756, 8.786], [1.694, 7.743, 14.08], [8.275, 7.118, 6.89], [8.907, 7.162, 9.906], [1.279, 9.052, 10.95], [4.267, 8.167, 5.447], [3.259, 9.254, 6.197], [3.869, 7.798, 8.565], [1.657, 8.867, 6.086], [5.261, 3.991, 6.2], [0.04, 5.798, 11.984], [8.403, 5.744, 10.494], [6.49, 7.116, 12.139], [4.216, 2.88, 5.575], [6.414, 9.638, 11.786], [5.562, 0.409, 12.239], [5.077, 6.686, 12.971], [6.66, 3.842, 10.595], [1.594, 2.156, 5.969], [10.28, 0.24, 6.322], [2.362, 7.375, 8.993], [4.868, 7.697, 9.812], [1.786, 1.197, 16.085], [8.092, 7.309, 8.51], [8.301, 1.743, 9.768], [6.823, 9.359, 16.107], [10.019, 3.739, 10.079], [3.715, 9.208, 7.768], [9.544, 4.74, 11.3], [10.473, 7.073, 9.657], [5.203, 6.975, 6.126], [0.165, 7.632, 18.889], [8.313, 3.641, 8.094], [3.794, 8.872, 15.268], [7.437, 8.476, 12.17], [0.012, 2.103, 8.12], [3.355, 2.584, 12.854], [4.516, 6.73, 7.566], [3.172, 1.799, 6.246], [5.078, 5.465, 5.5], [3.427, 1.845, 7.857], [7.971, 3.923, 15.317], [3.595, 3.026, 10.171], [3.462, 0.288, 5.69], [4.916, 3.97, 7.813], [5.445, 6.282, 14.469], [6.548, 1.657, 11.749], [9.313, 2.744, 8.988], [1.343, 10.357, 11.974], [0.502, 9.185, 8.428], [0.402, 2.266, 20.043], [4.298, 4.275, 22.74], [1.822, 2.52, 24.498], [4.631, 6.025, 24.552], [9.881, 2.518, 24.553], [1.822, 6.022, 24.499], [8.196, 7.773, 18.932], [9.43, 6.053, 19.33], [3.188, 9.522, 23.025], [7.071, 9.523, 24.497], [5.776, 7.771, 24.127], [0.524, 4.267, 24.128], [4.298, 0.773, 22.741], [1.77, 7.772, 22.539], [0.523, 7.768, 24.126], [0.398, 5.984, 20.761], [7.992, 4.386, 18.818], [0.527, 0.768, 24.128], [8.439, 9.521, 23.025], [6.636, 2.377, 17.442], [5.251, 4.272, 18.834], [9.551, 0.769, 22.74], [4.807, 2.08, 18.364], [7.021, 7.768, 22.54], [9.975, 2.224, 17.005], [1.822, 9.52, 24.498], [5.672, 9.438, 20.837], [7.072, 6.023, 24.499], [4.657, 0.882, 16.5], [2.944, 9.535, 20.949], [6.662, 4.173, 20.378], [4.008, 5.88, 17.034], [5.688, 2.318, 20.298], [1.528, 7.766, 20.414], [1.49, 4.234, 20.351], [3.187, 6.024, 23.025], [5.773, 0.771, 24.127], [4.63, 9.521, 24.552], [7.068, 2.52, 24.497], [4.276, 9.475, 19.395], [9.522, 9.398, 19.126], [9.881, 6.019, 24.55], [1.771, 4.271, 22.542], [0.167, 2.338, 14.004], [8.438, 2.518, 23.026], [8.438, 6.019, 23.025], [4.628, 2.524, 24.553], [8.478, 0.722, 18.988], [2.778, 2.622, 20.919], [0.491, 9.649, 20.471], [9.548, 4.267, 22.741], [8.169, 2.587, 20.808], [3.188, 2.523, 23.025], [7.02, 0.77, 22.541], [1.719, 4.541, 16.043], [5.773, 4.272, 24.128], [9.251, 2.677, 18.915], [7.018, 4.272, 22.542], [8.177, 6.024, 20.907], [1.771, 0.773, 22.54], [9.549, 7.77, 22.738], [6.824, 7.75, 20.417], [9.967, 0.143, 15.301], [2.925, 5.968, 20.862], [6.953, 0.676, 20.389], [3.826, 3.266, 16.898], [4.299, 7.773, 22.738], [9.881, 9.518, 24.552], [1.798, 0.852, 20.432], [6.844, 6.384, 16.854], [4.185, 6.092, 19.21], [5.771, 0.254, 18.746], [1.789, 1.194, 11.161], [2.962, 7.846, 19.021], [10.483, 4.379, 18.851], [4.722, 5.463, 11.955], [5.677, 6.027, 20.616], [7.088, 3.253, 13.342], [8.18, 1.336, 13.882], [2.577, 4.7, 18.681], [10.238, 3.929, 15.363], [5.409, 7.817, 18.759], [6.72, 0.839, 15.753], [3.497, 1.813, 14.952], [4.043, 7.925, 12.85], [6.322, 4.414, 16.522], [8.231, 9.465, 20.88], [9.824, 6.057, 15.003], [8.274, 8.494, 13.504], [5.432, 7.769, 16.234], [10.195, 7.302, 13.602], [5.566, 2.897, 14.903], [3.209, 0.748, 18.979], [5.863, 5.799, 10.21], [4.277, 0.659, 11.282]]}, "structure_after_r2SCAN": {"cell_angstrom": [10.5, 10.5, 30.0], "elements": "Si Si O O O O Si Si O Si Si Si O O Si O O O O O Si Si Si O Si Si O O Si Si O Si O O O O O Si Si O O O O O O O O O O O Si O Si O O O Si O O O Si O O O O O O O O Si Si O O O O O O O O Hf Hf O Hf Hf O O Hf O O Hf Hf O O O Hf O O O O O O O Hf O O Hf Hf Hf Hf O O Hf Hf O O O Hf Hf O O O O O O Hf O O Hf Hf O O O O Hf O O Hf O O O Hf O Hf O O O O O O Eu O O Eu O Ce Ce O Ce O O O Ce Ce O O Ce O", "tags": "01010001011101111101010101100000111011110001101110110101101000011001101012222211222222211221121212121111111222211221222111212212121221111122111111111111111111111111111", "positions_angstrom": [[0.085, 1.847, 6.518], [1.114, 8.228, 9.583], [5.733, 1.923, 9.181], [10.454, -0.205, 12.689], [9.48, 2.924, 5.887], [9.494, 8.159, 6.458], [8.336, 3.964, 6.514], [9.852, 0.671, 13.962], [6.788, 7.422, 6.228], [0.498, 0.384, 16.618], [6.888, 2.234, 10.24], [3.156, 4.221, 17.203], [6.843, 3.628, 5.939], [2.546, 9.941, 13.196], [2.997, 8.51, 13.915], [8.524, 3.908, 12.435], [0.432, 9.797, 17.793], [5.515, 0.864, 13.869], [8.656, 5.58, 6.41], [8.242, 8.354, 10.869], [0.212, 9.227, 6.809], [3.263, 1.939, 11.483], [4.4, 2.756, 8.786], [1.627, 7.753, 14.269], [8.275, 7.118, 6.89], [8.853, 7.197, 9.945], [1.427, 9.059, 10.915], [4.267, 8.167, 5.447], [3.259, 9.254, 6.197], [3.869, 7.798, 8.565], [1.657, 8.867, 6.086], [5.261, 3.991, 6.2], [-0.088, 5.677, 12.139], [8.358, 5.764, 10.521], [6.365, 6.987, 12.111], [4.216, 2.88, 5.575], [6.287, 9.505, 12.167], [5.637, 0.444, 12.324], [4.929, 6.524, 12.887], [6.655, 3.816, 10.458], [1.594, 2.156, 5.969], [10.28, 0.24, 6.322], [2.362, 7.375, 8.993], [4.89, 7.679, 9.8], [1.929, 0.9, 16.084], [8.092, 7.309, 8.51], [8.314, 1.683, 9.684], [6.97, 8.94, 16.214], [9.932, 3.722, 10.146], [3.715, 9.208, 7.768], [9.395, 4.691, 11.38], [10.436, 7.153, 9.806], [5.203, 6.975, 6.126], [0.4, 7.178, 18.988], [8.313, 3.641, 8.094], [3.983, 8.704, 15.174], [7.352, 8.313, 12.25], [0.012, 2.103, 8.12], [3.38, 2.581, 12.938], [4.516, 6.73, 7.566], [3.172, 1.799, 6.246], [5.078, 5.465, 5.5], [3.427, 1.845, 7.857], [8.157, 3.3, 15.603], [3.591, 2.975, 10.188], [3.462, 0.288, 5.69], [4.916, 3.97, 7.813], [5.3, 6.166, 14.386], [6.708, 1.529, 11.678], [9.313, 2.744, 8.988], [1.439, 10.262, 12.025], [0.502, 9.185, 8.428], [0.612, 1.808, 20.11], [4.511, 3.82, 22.793], [2.034, 2.065, 24.55], [4.843, 5.57, 24.604], [10.093, 2.062, 24.605], [2.034, 5.567, 24.551], [8.434, 7.302, 19.006], [9.669, 5.612, 19.429], [3.4, 9.067, 23.077], [7.283, 9.068, 24.549], [5.988, 7.316, 24.179], [0.736, 3.812, 24.18], [4.51, 0.318, 22.793], [1.983, 7.317, 22.592], [0.736, 7.313, 24.179], [0.624, 5.516, 20.827], [8.163, 3.984, 18.92], [0.739, 0.313, 24.18], [8.651, 9.066, 23.077], [6.861, 1.977, 17.698], [5.404, 3.823, 19.05], [9.763, 0.314, 22.792], [4.988, 1.617, 18.545], [7.233, 7.313, 22.592], [10.151, 1.727, 17.166], [2.034, 9.065, 24.55], [5.914, 8.993, 20.911], [7.285, 5.568, 24.552], [4.957, 0.65, 16.542], [3.162, 9.077, 21.017], [6.862, 3.722, 20.503], [4.295, 5.421, 17.171], [5.923, 1.828, 20.425], [1.761, 7.314, 20.483], [1.684, 3.773, 20.419], [3.399, 5.569, 23.078], [5.986, 0.316, 24.18], [4.842, 9.066, 24.604], [7.281, 2.065, 24.549], [4.514, 9.006, 19.498], [9.759, 8.931, 19.185], [10.094, 5.564, 24.602], [1.983, 3.816, 22.594], [0.111, 2.079, 14.029], [8.65, 2.063, 23.078], [8.65, 5.564, 23.077], [4.84, 2.069, 24.605], [8.704, 0.247, 19.058], [2.996, 2.18, 20.948], [0.727, 9.216, 20.5], [9.761, 3.812, 22.793], [8.392, 2.136, 20.872], [3.4, 2.068, 23.077], [7.233, 0.315, 22.593], [2.135, 4.082, 16.001], [5.985, 3.817, 24.181], [9.433, 2.228, 19.034], [7.23, 3.818, 22.594], [8.405, 5.577, 20.985], [1.983, 0.318, 22.592], [9.761, 7.315, 22.79], [7.064, 7.296, 20.488], [10.125, -0.214, 15.344], [3.144, 5.542, 20.956], [7.177, 0.193, 20.454], [3.914, 2.78, 17.264], [4.512, 7.318, 22.791], [10.093, 9.064, 24.604], [2.017, 0.396, 20.504], [7.005, 6.088, 16.646], [4.414, 5.676, 19.356], [5.988, -0.217, 18.8], [1.832, 1.156, 11.28], [3.192, 7.407, 19.095], [10.662, 3.915, 18.907], [4.641, 5.342, 11.798], [5.913, 5.59, 20.732], [7.15, 2.836, 13.663], [8.242, 0.853, 13.973], [2.689, 4.438, 18.77], [10.461, 3.521, 15.622], [5.641, 7.349, 18.88], [7.011, 0.414, 16.077], [3.682, 1.819, 15.076], [3.81, 7.676, 12.76], [6.567, 4.054, 16.856], [8.467, 9.004, 20.936], [10.002, 5.677, 15.336], [8.275, 8.151, 13.523], [5.458, 7.387, 16.216], [10.165, 7.01, 13.919], [5.444, 3.2, 15.136], [3.439, 0.254, 19.068], [5.874, 5.742, 10.181], [4.341, 0.684, 11.394]]}, "run_times": ["melt and quench of 2 cells with the learned potential PET-MAD, 64 runs (167 atoms): 2,068 to 5,262 s each on 4 vCPUs (AMD EPYC, Intel Xeon).", "r²SCAN relaxation in VASP, 128 runs (167 atoms): 1,281 to 13,931 s each on 16 vCPUs (AMD EPYC, Intel Xeon).", "HSE06 single point in VASP, 4 runs (167 atoms): 1,666 to 3,541 s each on 16 vCPUs (AMD EPYC, Intel Xeon)."]}